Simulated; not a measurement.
{"formula": "MgAuGa", "space_group": "P-62m", "property": "Seebeck coefficient against doping and temperature", "of": {"carriers": "holes"}, "method": {"name": "Boltzmann equation at a constant relaxation time, on r²SCAN's bands with spin–orbit coupling", "program": "The DFT code and BoltzTraP2 26.3.1", "known_error": "In our tests on six undoped semimetals at 300 K, it had the wrong sign in four, and missed the measured coefficients by 9 to 177 μV/K. In later tests with the DFT code on ScAs and WSi₂, whose bands overlap by over 1 eV, it had the right signs, and missed their small coefficients by up to 7 μV/K. Our only test on a doped crystal whose bands overlap by over 0.1 eV in r²SCAN was Cu₃SbSe₄, which is really a semiconductor, and there it missed measured coefficients by up to 340 μV/K."}, "notes": ["Each mass is that of one parabolic band with as many holes and the same conductivity or Seebeck coefficient. Those are of the holes alone, and count the undoped crystal's own among them.", "The values without an axis are for grains of all orientations side by side.", "While one sign of carrier conducts, the coefficient depends on how the relaxation time changes with energy, and not on its length. The second set of values has scattering in proportion to the density of states, which in doped crystals missed measurements by more, nearly always falling short, and sometimes had the wrong sign. Among undoped semimetals it had the measured sign in CoSi, NbP, NbAs, TaAs and ScAs, but on r²SCAN's bands not in Fe₂VAl.", "Doping only moves the Fermi level in the static crystal's bands, which is crude at 10²¹ per cm³. Phonon drag and polarons are left out, and whether the crystal can be so doped or so heated isn't calculated."], "caution": "Some of these results are doubtful; see the notes after them.", "structure": {"cell": {"a": 7.362, "c": 3.391}, "sites": [["Mg", "3f", 0.3824, 0, 0], ["Au", "1a", 0, 0, 0], ["Au", "2d", "1/3", "2/3", 0.5], ["Ga", "3g", 0.7177, 0, 0.5]], "relaxed_in": "r²SCAN", "starting_structure": "a measured one from the Crystallography Open Database"}, "values": {"seebeck_coefficient_microvolt_per_K": null}, "ground_state": {"method": "r²SCAN", "program": "dft", "energy_above_hull_meV_per_atom": 0, "magnetic_order": "none"}, "notes_on_the_results": {"notes": ["The interpolation misses further points by about 13 meV, which is more than our check allows. So the figures are only a guide, and aren't counted as this crystal's values.", "The undoped crystal's own electrons and holes change the coefficient by 10 μV/K or more up to 10²¹ per cm³ at 300 K, up to 10²¹ at 600 K and up to 10²¹ at 900 K, and the second set's often at heavier doping and lower temperature too. Those values, of which some even have their sign reversed, hang on the overlap, and on giving electrons and holes the same relaxation time. r²SCAN can close a real gap.", "The bands have an overlap of 3.02 eV, against an overlap of 3.08 eV without spin–orbit coupling. A narrow gap or an overlap can change much with the method, and these results with it.", "Within 0.3 eV of their top, the valence bands have maxima at a point near k = (0, 0, 0.06) (2 valleys). Here k is in the reciprocal axes of the conventional cell. Valleys with a barrier of under 15 meV between them count as one.", "BoltzTraP2 interpolated the bands from 670 k-points that symmetry leaves distinct, and misses further points in and around the overlap by about 13 meV.", "If the real crystal has a gap, even HSE06 may leave it too narrow or closed, since the structure was relaxed without one, which can move the bonds that set it.", "The undoped values hang on the overlap, and the coefficient above all on the assumption that electrons and holes have the same relaxation time.", "No doping that was calculated gives the coefficient the carriers' own sign, so they have no power factor."]}, "run_times": {"this_property": ["r²SCAN+SOC single point with band energies, 4 runs (9 atoms, 432 k-points): from 29 s (bands at 30 k-points) to 82 s (bands at 254 k-points) on 16 vCPUs (AMD EPYC), summing to 4.2 min.", "BoltzTraP2, band interpolation and Boltzmann transport (9 atoms, 22 bands, 670 irreducible k-points): 53 s on 4 vCPUs (AMD EPYC).", "BoltzTraP2, band interpolation and search for valleys (9 atoms, 22 bands, 670 irreducible k-points): 35 s on 4 vCPUs (AMD EPYC).", "Together these used 73 vCPU-minutes."]}}